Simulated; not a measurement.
{"formula": "ZrMn2BC", "space_group": "Cmcm", "property": "orbital make-up of the electronic states", "method": {"name": "r²SCAN, with Löwdin's projections of the states", "program": "our DFT code", "known_error": "In our tests on 61 crystals, our DFT code and VASP agreed within 0.05 eV on a centre and 1 point on a share nine times in ten, but another choice of orbitals often changes a share by 10 to 60% of itself, and typically moves a centre by 0.1 eV, or by 0.3 for an early metal's d and 0.7 for a metal's p."}, "notes": ["Our DFT code projects the states on free atoms' orbitals, made orthogonal by Löwdin's method, and our own script averages over energy, so counts and shares are approximate.", "A shell's centre is the mean energy of the middle 80% of its filled states, over all its element's atoms, and its marks are the means around their 10% and 90% points. Its count includes its share of the bonds, so a formally empty shell has one too.", "Energies are from the Fermi level, and states are counted down to −12 eV, or −17 for Zr 4d, B 2p and C 2p. A shell may have gaps between its marks, so its centre is a mean and needn't be a level. Weight in a distant band can pull a mark far out, and the centre too.", "Densities of states are of both spins, and are converged to about 5%, except beside narrow peaks and in dips. Those at the Fermi level are averaged over about 0.1 eV, so beside a steep edge they take in its tail.", "The rest of the states lies in shells that aren't named, such as most elements' outer s, or in no orbital, as between the atoms. Most metals' empty p shells aren't projected on, so their neighbours' counts and shares take in part of that weight.", "The remaining notes are on the crystal's structure and ground state.", "r²SCAN can give a metal moments that are too large, or that the real one lacks, and can choose the wrong order."], "values": {"filled_shells": {"Zr 4d": {"electrons_per_atom": 2.9, "centre_eV": null, "lower_mark_eV": null, "upper_mark_eV": -0.9}, "Mn 3d": {"electrons_per_atom": 5.7, "centre_eV": -2.94, "lower_mark_eV": -5.3, "upper_mark_eV": -0.9}, "B 2p": {"electrons_per_atom": 2.7, "centre_eV": -3.78, "lower_mark_eV": -5.7, "upper_mark_eV": -1.5}, "C 2p": {"electrons_per_atom": 3.3, "centre_eV": -4.19, "lower_mark_eV": -5.8, "upper_mark_eV": -1.8}}, "states_at_the_fermi_level_per_eV_per_atom": 0.42, "mean_states_per_eV_per_atom_in_ranges_from_the_fermi_level": {"−1.5 to 0 eV": 0.48, "−0.3 to 0 eV": 0.34, "0 to 0.3 eV": 0.5, "0 to 1.5 eV": 0.73}, "shares_at_the_fermi_level_percent": {"Mn 3d": 63, "Zr 4d": 19, "B 2p": 9, "C 2p": 5, "the rest": 4}, "states_at_the_fermi_level_per_eV_per_atom_of_its_element": {"Zr 4d": 0.4, "Mn 3d": 0.66, "B 2p": 0.19, "C 2p": 0.11}}, "structure": {"cell": {"a": 3.312, "b": 10.147, "c": 6.618}, "sites": [["Zr", "4c", 0, 0.4555, 0.25], ["Mn", "8f", 0, 0.1778, 0.0643], ["B", "4c", 0, 0.7411, 0.25], ["C", "4a", 0, 0, 0]], "relaxed_in": "r²SCAN", "starting_structure": "a calculated one from the Alexandria database"}, "ground_state": {"method": "r²SCAN", "program": "our DFT code", "energy_above_hull_meV_per_atom": 122, "magnetic_order": "antiferromagnetic"}, "notes_on_the_results": {"notes": ["Part of Zr 4d lies far down, among the s bands, which pull its lower mark down to −8.9 eV, and can pull its centre too, which comes out at −3.54 eV, so neither is given as a value.", "Within 1.5 eV of the Fermi level the density of states, per eV and atom and averaged over about 0.1 eV, is highest (0.94) at +1.20 eV. Within 1.5 eV of the Fermi level it is lowest (0.30) at −0.30 eV."]}, "run_times": {"this_property": ["Our DFT code, r²SCAN single point with density of states (10 atoms, 726 k-points, 4,410-point k-mesh for the density of states, spin-polarised): 6.1 min on 16 vCPUs (Intel Xeon)."]}}